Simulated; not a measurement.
{"formula": "Ti2Mn2Ir2ZnAl", "space_group": "P-4m2", "property": "magnetic ground state among collinear orders", "method": {"name": "r²SCAN", "program": "dft", "known_error": "On metals of V to Ni other than oxides and halides in our tests, it told rightly whether a magnet has a net moment or is an antiferromagnet in 82 of 96, made strong magnets' net moments 14% too large on average, and gave moments to 13 of 22 that have no magnetic order. Its competing phases and elements may have used any of our builds. Put on one zero, their energies agreed within 0.13 meV per atom in nine of ten, but about one magnetic run in fifty ended in another state."}, "notes": ["The moments are spins alone, and a site's is that within a sphere whose radius is about 0.4 of its atom's shortest bond.", "The values with spin–orbit coupling rest on a further run, with no atom moved and the spins started along c. All the others leave it out.", "Plain r²SCAN's moments in the antiferromagnetic metals that we tested were about right where the measured ones are large, but 1 to 2 μB too high where those are about 2 μB or less. Plain r²SCAN also gives moments, small or large, to many metals that have no magnetic order."], "caution": "Some of these results are doubtful; see the notes after them.", "structure": {"cell": {"a": 4.408, "c": 5.903}, "sites": [["Ti", "1a", 0, 0, 0], ["Ti", "1c", 0.5, 0.5, 0.5], ["Mn", "2g", 0, 0.5, 0.2431], ["Ir", "2g", 0, 0.5, 0.7433], ["Zn", "1b", 0.5, 0.5, 0], ["Al", "1d", 0, 0, 0.5]], "relaxed_in": "r²SCAN", "starting_structure": "a calculated one from the Open Quantum Materials Database"}, "values": {"magnetic_order": "antiferromagnetic", "kind_of_order_is_decided_in_this_method": true, "net_moment_μB_per_formula_unit": 0.0, "site_moments_μB": {"Mn": [3.65, -3.65]}, "with_spin_orbit": {"sizes_of_spin_moments_μB": {"Mn": 3.65}}, "without_it_on_the_same_k_points": {"sizes_of_spin_moments_μB": {"Mn": 3.65}}, "list_of_orders": [{"order": "the ground state's order (spins opposed in half of the Mn–Mn pairs at 4.24 Å, half at 4.35 Å, all at 4.41 Å and all at 5.90 Å)", "energy_meV_per_magnetic_atom": -66}, {"order": "spins opposed in none of the Mn–Mn pairs at 4.24 Å, all at 4.35 Å, none at 4.41 Å and all at 5.90 Å", "energy_meV_per_magnetic_atom": -65}, {"order": "spins opposed in half of the Mn–Mn pairs at 4.24 Å, half at 4.35 Å, all at 4.41 Å and none at 5.90 Å", "energy_meV_per_magnetic_atom": -43}, {"order": "spins opposed in all of the Mn–Mn pairs at 4.24 Å, none at 4.35 Å, none at 4.41 Å and all at 5.90 Å", "energy_meV_per_magnetic_atom": -37}, {"order": "parallel spins on Mn with Ti1 opposed", "energy_meV_per_magnetic_atom": 0}]}, "ground_state": {"method": "r²SCAN", "program": "dft", "energy_above_hull_meV_per_atom": 27}, "notes_on_the_results": {"notes": ["By their coarse meshes of k-points, the list's energies can be several meV off.", "Spins are opposed in half of the Mn–Mn pairs at 4.24 Å and in half at 4.35 Å. The spins form (111) layers 1.4 Å apart, two up and two down.", "This is the lowest state found from 18 collinear starts. The list's distances and energies, per Mn, are from rougher runs with fewer k-points, on one structure close to the final one. With the two compared states relaxed and with the full k-points, this state lies 39 meV per Mn below the state whose large Mn spins are parallel. The list leaves out further states, from −30 up."]}}